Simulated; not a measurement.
{"material": "A free film of antipolar orthorhombic (Pbca) HfO2 with (211) faces, 5 layers of cations thick, at +3% biaxial strain, bare", "series": ["A free film of antipolar orthorhombic (Pbca) HfO2 with (211) faces, 5 layers of cations thick, bare. What changes is the strain.", "A free film of HfO2 with faces that come from the fluorite cube's {111}, 5 layers of cations thick, at +3% biaxial strain, bare. What changes is the phase and its face.", "A free film of a compound in the phase antipolar orthorhombic (Pbca) with (211) faces, 5 layers of cations thick, at +3% biaxial strain, bare. What changes is the compound."], "method": "Plane-wave PAW DFT in VASP 6.6.1, with static nuclei and a 600 eV cutoff, on a neutral periodic film of Hf40O80 with 14 Å of vacuum and a dipole correction. It was cut from the crystal's r²SCAN+rVV10 structure (indexed on a cell of 9.976, 5.215 and 5.042 Å at 90.0°, 90.0° and 90.0°), with a face of 7.471 × 12.705 Å at 88.9°. Energies are on a 1×1 k-mesh that is shifted off Γ. Levels are on a 2×2 one with Γ, which can miss a band's edge, and so are HSE06's energies, as differences from r²SCAN+rVV10's. One-shot HSE06 is HSE06's energy and levels on r²SCAN+rVV10's orbitals, without self-consistency. There is no vibrational energy, substrate or electrode. The learned potential PET-MAD, with an electrostatic term of ours, relaxed 427 arrangements of a face on 1 cut between the layers of cations, with the inside held, and then 28 whole films. It also relaxed 9 starts made from the forms that like films take at another thickness or strain, in a smaller cell or in a like compound. With steps from PET-MAD, r²SCAN+rVV10 relaxed 5 structures, and this is the lowest that keeps the phase. The others ended +0.16, +0.31, +0.68 and -1.70 eV from it. No larger cell was searched, and no other phase unless this film or a like one fell into it. Every atom was free, with no symmetry. The other functionals' values are single points on that structure and on its crystal's. By our own marks, a film keeps its phase if at most a twentieth of its middle layers' bonds break, as few are new, and as vectors they lie within 0.35 Å of the crystal's on average. A bond that moves by over 1.2 Å counts as broken.", "known_errors": ["r²SCAN+rVV10's bare surface energies, as means over Wulff shapes, against 17 measured on oxides, nearly all by calorimetry on powders: 28% off on average (our mark is 25%), and 7 are too large in size; the changes between them are 79% off (mark 50%), and 37 of 49 go the right way. This missed our marks. The measurements disagree too: monoclinic ZrO2 has 3.45 J/m² by its heat of solution (Radha et al., 2009), and 1.93 by that of adsorbing water (Drazin and Castro, 2015).", "r²SCAN+rVV10's shifts of the outer atoms, against 18 from diffraction on TiO2, Al2O3, MgO and ZnO: 64% off on average (our mark is 40%), and 12 are too large in size; 16 of 18 have the right sign. This missed our marks.", "The crystals' ionisation energies in HSE06, one-shot or self-consistent, against 9 from photoemission on oxides and GaN: 7% off on average (our mark is 10%), and 3 are too large in size; the changes between them are 71% off (mark 50%), and 24 of 27 go the right way. This missed our marks.", "A search with twice the effort, from another seed, found a lower form, by over 0.02 J/m², in 0 of 40 bare films that keep their phase. The largest gain was 0.00 J/m², or 0% of their mean surface energy.", "The records give the forms so found, but a film with no such start may have missed as much.", "In PBEsol, Quantum ESPRESSO's energies for each area differ from VASP's by 1.1% on average, in 82 of our bare films.", "On average over the 348 of our bare HfO2 films that had both, one-shot HSE06 differs from self-consistent HSE06 by 0.3% in the energy for each area, +0.05 eV (+0.6%) in the ionisation energy and +0.13 eV (+2.5%) in the gap.", "Another code, our DFT code, with its own PAW files, puts the polar, antipolar and tetragonal crystals' r²SCAN+rVV10 energies over the monoclinic's within 2.1 meV per cation of VASP's, and within 3.5%."], "doubts": ["Some of these results are doubtful; see the notes after them."], "thickness_at_the_crystal's_density_nm": 1.43, "r²SCAN+rVV10_phase": "Of the 106 bonds that its middle has as cut, it has broken 3, and it has made 2 new. As vectors they lie 0.18 Å from the crystal's. The coordination there is 6.8. So it keeps its phase. It is only metastable, as another film that was found lies 1.70 eV a cell (43 meV per cation) lower in r²SCAN+rVV10, at the same lattice. Of the 106 bonds that that one's middle has as cut, it has broken 16, and it has made 4 new. As vectors they lie 0.43 Å from the crystal's. The coordination there is 6.8. So it has left its phase, as it was cut. Of the compound's crystals that we calculated, each turned and strained to fit, the nearest to its middle is monoclinic (P2₁/c), with the atoms a root-mean-square 0.51 Å off, and the next is polar orthorhombic (Pca2₁), at 0.53 Å. That is no close fit.", "energies": {"about": "The film's energy over that of its crystal under the same strain, for the area of its two faces, so it's their mean.", "surface_energy_J_per_m2": {"r²SCAN+rVV10": 1.731, "r²SCAN": 1.483, "PBEsol": 1.38, "LDA": 1.584, "one-shot HSE06": 1.332, "spread_as_percent_of_the_main_value": 23}, "the_compound's_usual_phase": "monoclinic (P2₁/c)", "the_film's_energy_over_that_phase's_crystal_meV_per_cation": {"r²SCAN+rVV10": 611.2, "r²SCAN": 545.8, "PBEsol": 520.0, "LDA": 604.7, "one-shot HSE06": 519.7}, "its_own_crystal's_part_of_that_meV_per_cation": {"r²SCAN+rVV10": 98.5, "r²SCAN": 106.6, "PBEsol": 111.1, "LDA": 135.4, "one-shot HSE06": 125.4}}, "r²SCAN+rVV10_stress": {"about": "The film's stress beyond its crystal's, as the mean of its two faces. It's positive where a face would shrink, and x is along the cell's first axis.", "surface_stress_N_per_m": {"xx": 0.5, "yy": -0.56, "xy": 1.47}, "the_crystal's_own_GPa": {"xx": 11.17, "yy": 11.7, "xy": 0.95}}, "levels_eV": {"the_top's_vacuum_over_the_bottom's": {"r²SCAN+rVV10": 0.7, "r²SCAN": 0.7, "PBEsol": 0.63, "LDA": 0.62}, "about_the_edges": "Against the vacuum beside each face. The film's own edges are its last filled and first empty levels, wherever in the film they lie. The crystal's edges are those of the bulk, placed by the mean potential at the middle layers' cations, so they leave out surface states and confinement.", "the_film's_own_edges": {"r²SCAN+rVV10": {"top": {"ionisation_energy": 6.97, "electron_affinity": 2.99}, "bottom": {"ionisation_energy": 6.26, "electron_affinity": 2.28}, "gap": 3.98}, "one-shot HSE06": {"top": {"ionisation_energy": 7.72, "electron_affinity": 2.55}, "bottom": {"ionisation_energy": 7.01, "electron_affinity": 1.84}, "gap": 5.17}}, "the_crystal's_edges": {"r²SCAN+rVV10": {"top": {"ionisation_energy": 7.48, "electron_affinity": 2.8}, "bottom": {"ionisation_energy": 6.77, "electron_affinity": 2.1}, "gap": 4.68}, "one-shot HSE06": {"top": {"ionisation_energy": 8.23, "electron_affinity": 2.31}, "bottom": {"ionisation_energy": 7.53, "electron_affinity": 1.6}, "gap": 5.92}}}, "r²SCAN+rVV10_structure": {"about": "Coordinations are Hoppe's effective ones, with their weighted bond lengths. An anion's charge is Bader's, with its hydrogens'. A face's anions are those down to 1.2 Å under its outer layer of cations.", "space_group_within_0.05_A": "P1", "its_cut_leaves_two_like_faces": true, "the_crystal": {"coordination": 6.8, "bond_A": 2.152, "bader_charge_e": 2.67, "anions": ["8 O on 3 cations at 2.12 Å, -1.33 e", "8 O on 4 cations at 2.20 Å, -1.34 e"]}, "layers_of_cations_from_the_top": {"coordination": [5.3, 6.8, 6.8, 6.6, 5.4], "bond_A": [2.106, 2.153, 2.146, 2.132, 2.088], "bader_charge_e": [2.63, 2.67, 2.66, 2.65, 2.62]}, "spacings_between_them_A": [2.864, 2.833, 2.85, 2.861], "their_changes_from_the_crystal's_percent": [0.1, -1.0, -0.4, 0.0], "each_face's_anions_and_any_foreign_ones_inside": {"top": ["4 O on 2 cations at 2.00 Å, -1.26 e", "7 O on 3 cations at 2.18 Å, -1.34 e", "4 O on 4 cations at 2.21 Å, -1.34 e"], "bottom": ["4 O on 2 cations at 2.00 Å, -1.27 e", "6 O on 3 cations at 2.15 Å, -1.33 e", "5 O on 4 cations at 2.21 Å, -1.35 e"]}, "cell_A": [[7.471, 0.0, 0.0], [0.253, 12.702, 0.0], [0.0, 0.0, 27.8]], "fractional_positions": {"O": "0.4991 0.0844 0.7476; 0.8841 0.9825 0.7409; 0.2119 0.2647 0.7373; 0.7563 0.2598 0.7371; 0.6383 0.4875 0.7367; 0.2160 0.7428 0.7321; 0.7424 0.7622 0.7290; 0.2486 0.9405 0.7148; 0.0109 0.4976 0.7130; 0.9831 0.1603 0.6854; 0.4867 0.6616 0.6853; 0.6135 0.9446 0.6762; 0.4706 0.2052 0.6743; 0.3558 0.4509 0.6742; 0.9841 0.6832 0.6710; 0.7527 0.3652 0.6596; 0.9797 0.9065 0.6489; 0.1068 0.3151 0.6375; 0.2411 0.0813 0.6367; 0.3604 0.8133 0.6363; 0.7273 0.5718 0.6312; 0.7296 0.1052 0.6299; 0.2303 0.5995 0.6206; 0.7223 0.7709 0.6107; 0.4856 0.3256 0.5936; 0.4671 0.9909 0.5835; 0.9807 0.4847 0.5816; 0.9645 0.0199 0.5755; 0.0810 0.7945 0.5736; 0.4858 0.5194 0.5696; 0.8514 0.2760 0.5693; 0.2278 0.1877 0.5609; 0.4489 0.7449 0.5461; 0.7979 0.6401 0.5368; 0.7166 0.9097 0.5341; 0.6005 0.1403 0.5338; 0.2263 0.3982 0.5295; 0.1402 0.6224 0.5258; 0.2164 0.9392 0.5257; 0.7252 0.4219 0.5151; 0.9744 0.1474 0.4920; 0.9380 0.8186 0.4813; 0.4675 0.3083 0.4767; 0.4422 0.8501 0.4714; 0.5410 0.6230 0.4708; 0.3406 0.1042 0.4681; 0.9815 0.3391 0.4658; 0.7161 0.0128 0.4571; 0.2333 0.4988 0.4528; 0.9074 0.5686 0.4423; 0.1885 0.7345 0.4336; 0.0779 0.9654 0.4322; 0.7248 0.2203 0.4256; 0.5756 0.4556 0.4230; 0.6879 0.7625 0.4212; 0.2221 0.2445 0.4112; 0.4596 0.9730 0.3924; 0.4030 0.6442 0.3773; 0.9668 0.1258 0.3735; 0.0550 0.4394 0.3709; 0.9239 0.6785 0.3680; 0.8057 0.9206 0.3626; 0.4925 0.1622 0.3616; 0.1803 0.8405 0.3573; 0.7265 0.3434 0.3548; 0.3923 0.3792 0.3389; 0.2437 0.0480 0.3278; 0.6638 0.5757 0.3272; 0.5139 0.8066 0.3258; 0.1614 0.5839 0.3186; 0.0478 0.2755 0.3155; 0.7389 0.0754 0.3026; 0.0052 0.9498 0.2749; 0.8985 0.4723 0.2748; 0.8079 0.7570 0.2693; 0.4169 0.5012 0.2676; 0.4876 0.9677 0.2665; 0.5732 0.2667 0.2654; 0.2691 0.7475 0.2622; 0.2261 0.1499 0.2524", "Hf": "0.9921 0.8503 0.7150; 0.2797 0.1168 0.7111; 0.7254 0.0909 0.7099; 0.5540 0.3540 0.7074; 0.9903 0.3243 0.7064; 0.7535 0.6085 0.7037; 0.4507 0.8299 0.7036; 0.2103 0.6012 0.6942; 0.9956 0.1699 0.6114; 0.7398 0.9342 0.6101; 0.5052 0.6691 0.6081; 0.2550 0.4292 0.6047; 0.2057 0.9292 0.6027; 0.4658 0.1620 0.6027; 0.9638 0.6585 0.5950; 0.7169 0.4241 0.5927; 0.4846 0.9980 0.5084; 0.2145 0.7691 0.5083; 0.9991 0.4937 0.5038; 0.9443 0.9879 0.5015; 0.7475 0.2540 0.5014; 0.6747 0.7552 0.4999; 0.4591 0.4764 0.4947; 0.2065 0.2468 0.4939; 0.9590 0.8254 0.4070; 0.6746 0.5970 0.4058; 0.2361 0.0763 0.4015; 0.4976 0.3093 0.3998; 0.1441 0.5849 0.3991; 0.4172 0.8141 0.3988; 0.9550 0.2920 0.3908; 0.7007 0.0663 0.3893; 0.1581 0.4170 0.3048; 0.4086 0.6451 0.3020; 0.8971 0.6281 0.2993; 0.0235 0.1135 0.2964; 0.7294 0.9025 0.2937; 0.6260 0.4037 0.2935; 0.2583 0.8890 0.2917; 0.4618 0.1299 0.2872"}}, "notes_on_the_results": {"doubts": ["Any faces with which it leaves its phase are passed over, so its faces needn't be those that it has at other thicknesses.", "No barrier towards the lower film was calculated, so this one may only rest on a shoulder on the way there."]}, "run_times": ["a crystal's r²SCAN+rVV10 relaxation in VASP, with steps from PET-MAD, 4 runs (12 to 24 atoms): 415 to 1,250 s each on 16 vCPUs (AMD EPYC).", "a search of the faces with the learned potential PET-MAD, 2 runs (120 atoms): 404 to 848 s each on 16 vCPUs (Intel Xeon).", "a film's r²SCAN+rVV10 relaxation in VASP, with steps from PET-MAD, 5 runs (120 atoms): 984 to 1,325 s each on 32 vCPUs (AMD EPYC, Intel Xeon).", "relaxations with the learned potential PET-MAD, 2 runs (120 atoms): 110 to 264 s each on 8 vCPUs (AMD EPYC).", "a film's single points in VASP, in r²SCAN+rVV10, r²SCAN, PBEsol and the LDA, with Bader's charges by critic2 (120 atoms): 2,900 s on 32 vCPUs (AMD EPYC).", "a film's one-shot HSE06 single point in VASP, after one in r²SCAN+rVV10 (120 atoms): 6,776 s on 32 vCPUs (AMD EPYC).", "a crystal's single points in VASP, in r²SCAN+rVV10, r²SCAN, PBEsol and the LDA, with Bader's charges by critic2, 2 runs (24 atoms): 330 to 337 s each on 8 vCPUs (AMD EPYC, Intel Xeon).", "a crystal's one-shot HSE06 single point in VASP, after one in r²SCAN+rVV10, 3 runs (24 atoms): 238 to 517 s each on 16 vCPUs (AMD EPYC, Intel Xeon).", "a crystal's single points in VASP, in r²SCAN+rVV10, r²SCAN, PBEsol and the LDA, with Bader's charges by critic2, 2 runs (12 to 24 atoms): 176 to 325 s each on 16 vCPUs (AMD EPYC).", "a crystal's one-shot HSE06 single point in VASP, after one in r²SCAN+rVV10 (12 atoms): 135 s on 8 vCPUs (AMD EPYC).", "a crystal's r²SCAN+rVV10 relaxation in VASP, with steps from PET-MAD, 6 runs (12 atoms): 264 to 519 s each on 8 vCPUs (AMD EPYC)."]}